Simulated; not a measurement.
{"formula": "CaO2", "space_group": "I4/mmm", "property": "vacancy", "of": {"defect": "O vacancy", "charge": 0}, "method": {"name": "r²SCAN supercell, relaxed in a fixed cell", "program": "dft", "known_error": "In 25 pure metals the vacancy's energy was 0.3 eV from the measured one on average and up to 1.1 eV off, and O's in twelve oxides 0.8 eV and up to 1.9; no alloy or metallic compound was checked, and of magnetic compounds only two oxides, whose O vacancies were 0.3 and 0.9 eV too high."}, "notes": ["Only the neutral defect was calculated, though in a crystal with a gap a charged one may cost less.", "The remaining notes are on the crystal's structure and ground state.", "A real form can lie above another if it is made at high pressure or temperature. DFT can also misrank two forms, as r²SCAN puts rutile above anatase, and hcp Co above bcc.", "The gap in r²SCAN is typically 20 to 30% too narrow, by our tests."], "structure": {"cell": {"a": 3.268, "c": 6.735}, "sites": [["Ca", "2a", 0, 0, 0], ["O", "4e", 0, 0, 0.389]], "relaxed_in": "r²SCAN", "starting_structure": "a calculated one from the Materials Project"}, "values": {"formation_energy_with_its_atom_put_in_its_element_eV": null, "element_as": null, "change_of_net_moment_muB": null}, "ground_state": {"method": "r²SCAN", "program": "dft", "energy_above_hull_meV_per_atom": 80, "magnetic_order": "none"}, "notes_on_the_results": {"notes": ["Its energy isn't settled. The crystal itself has a lower form, into which the defect lets it relax. With the atom put back, the supercell of 75 atoms relaxes to 4 meV per atom under the crystal, or 0.29 eV in all. There O has moved furthest, by 0.33 Å, and to within 0.1 Å the space group is P1. In a supercell of 75 atoms that repeats every 10.1 Å, the calculation gave 0.03 eV for the vacancy, against O₂ molecules. The vacancy is set against the supercell relaxed without it, which lies 0.29 eV under the undistorted crystal. A lone vacancy's energy in this crystal may be very different, so nothing here counts as a value. A learned potential (PET-OMat) finds the crystal itself ready to distort, as DFT does, so DFT started from the undistorted crystal. Other minima weren't looked for, and one may be lower.", "The remaining notes are on the crystal's structure and ground state.", "The crystal lies 80 meV per atom above another structure of this formula, one from OQMD in space group C2/c."]}, "run_times": {"this_property": ["The learned potential PET-OMat, relaxations of a supercell with a vacancy (74 atoms, 1 defect position): 2.6 min on 16 vCPUs (AMD EPYC).", "r²SCAN relaxation in a fixed cell, 2 runs (8 k-points): 20 s (75 atoms, 6 steps) and 47 s (74 atoms, 11 steps) on 16 vCPUs (AMD EPYC).", "r²SCAN single point, 6 runs: from 5 s (3 atoms, 200 k-points) to 5.1 min (75 atoms, 3×3×3 k-mesh) on 4 vCPUs (Intel Xeon), summing to 12 min.", "Together these used 1.8 vCPU-hours.", "Its runs, timed or not, include those on the perfect crystal, but not any shared ones behind its element's energy."]}}